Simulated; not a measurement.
{"formula": "Ca3LaZn4", "space_group": "P4/mmm", "property": "relaxed structure and formation energy", "method": {"name": "r²SCAN", "program": "dft", "known_error": "On alloys and other crystals with few anions or none in our tests, it missed measured formation enthalpies by 0.05 eV per atom and volumes by 1.5% on average. Its competing phases and elements may have used any of our builds. Put on one zero, their energies agreed within 0.13 meV per atom in nine of ten, but about one magnetic run in fifty ended in another state."}, "notes": ["The hull is built from a list of measured and predicted phases of these elements, in the same method. Most of those were relaxed by a learned potential and then loosely by DFT, which in a few left the potential's cell as it was.", "The states at the Fermi level are averaged over about 0.1 eV.", "A label such as Ca1 counts that element's sites, in the structure's order.", "The formation energy is relative to fcc Ca, double hcp La and hcp Zn."], "caution": "Some of these results are doubtful; see the notes after them.", "values": {"formation_energy_eV_per_atom": -0.256, "energy_above_hull_meV_per_atom": 31, "cohesive_energy_eV_per_atom": 2.26, "band_gap_eV": 0.0, "states_at_fermi_level_per_eV_per_atom": 0.63, "unenhanced_sommerfeld_coefficient_mJ_per_K2_per_mol_of_atoms": 1.5, "density_g_per_cm3": 4.32, "volume_Å3_per_atom": 24.99, "magnetic_order": "ferromagnetic", "kind_of_order_is_decided_in_this_method": false, "net_moment_μB_per_formula_unit": 0.25, "dimensions_of_bonding": 3, "is_polar": false, "nearest_neighbours_Å": {"Ca–Zn": 3.17, "La–Zn": 3.24}, "neighbours": {"Ca1": "8 Zn at 3.17 Å and 6 Ca (2 at 3.62 and 4 at 3.68 Å)", "Ca2": "8 Zn at 3.18 Å, 5 Ca (1 at 3.62 and 4 at 3.68 Å) and 1 La at 3.75 Å", "La": "8 Zn at 3.24 Å, 4 La at 3.68 Å and 2 Ca at 3.75 Å", "Zn1": "8 Ca (4 at 3.17 and 4 at 3.18 Å)", "Zn2": "4 Ca at 3.18 Å and 4 La at 3.24 Å"}, "shortest_distances_of_other_pairs_Å": {"Zn–Zn": 3.6}, "lowest_mixture_of_other_formulas": [{"formula": "CaLaZn2", "space_group": "Fm-3m", "share_of_atoms": 0.5, "formation_energy_eV_per_atom": -0.322, "structure_is_from": "the Materials Project"}, {"formula": "CaZn", "space_group": "Pnma", "share_of_atoms": 0.5, "formation_energy_eV_per_atom": -0.252, "structure_is_by_analogy": true}], "energy_above_that_mixture_meV_per_atom": 31}, "structure": {"cell": {"a": 3.681, "c": 14.751}, "sites": [["Ca", "1a", 0, 0, 0], ["Ca", "2g", 0, 0, 0.2455], ["La", "1b", 0, 0, 0.5], ["Zn", "2h", 0.5, 0.5, 0.1221], ["Zn", "2h", 0.5, 0.5, 0.369]], "relaxed_in": "r²SCAN", "before_relaxation": {"source": "a guess, made by putting other elements into a known structure and scaling its cell", "space_group": "P4/mmm", "cell": {"a": 3.712, "c": 14.811}, "sites": [["Ca", "1a", 0, 0, 0], ["Ca", "2g", 0, 0, 0.2534], ["La", "1b", 0, 0, 0.5], ["Zn", "2h", 0.5, 0.5, 0.1264], ["Zn", "2h", 0.5, 0.5, 0.385]]}}, "notes_on_the_results": {"notes": ["DFT reaches this structure both by itself and after a learned potential has taken the relaxation's first steps. No distortion of lower symmetry was looked for, except any that an order of spins or orbitals brings, so the crystal may be unstable against one.", "Another structure of this formula, one from Alexandria in space group P4/mmm too but with its atoms arranged differently, lies 17 meV per atom below the crystal. That structure has a formation energy of −0.273 eV per atom and 24.9 Å³ per atom, and is listed with 8 atoms in its primitive cell. On its own mesh of k-points, that structure's gap is zero in r²SCAN.", "The magnetic order is undecided, since a rougher run with opposed spins, which are slight within the atomic spheres, ended near or below parallel spins and wasn't followed up. DFT often gives a metal weak moments that the real one lacks, so this one's may not be real."]}, "run_times": {"relaxation_and_ground_state": ["The learned potential PET-MAD, first guess at the structure, which DFT may not use (8 atoms): 10 s on 4 vCPUs (Intel Xeon).", "r²SCAN single point, 12 runs: from 8 s (8 atoms, 196 k-points, light settings) to 50 s (16 atoms, 98 k-points, spin-polarised, light settings) on 4 vCPUs (Intel Xeon), summing to 5.0 min.", "r²SCAN single point (16 atoms, 128 k-points, spin-polarised, light settings): 8 s on 16 vCPUs (AMD EPYC).", "r²SCAN relaxation (8 atoms, 196 k-points, spin-polarised, 4 steps): 14 s on 16 vCPUs (Intel Xeon).", "r²SCAN relaxation (8 atoms, 72 k-points, spin-polarised, 5 steps): 33 s on 4 vCPUs (Intel Xeon).", "r²SCAN single point with band energies (8 atoms, 484 k-points, bands at 123 k-points, spin-polarised): 9 s on 16 vCPUs (AMD EPYC).", "Together these used 31 vCPU-minutes."]}}